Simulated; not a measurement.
{"formula": "FeGa2Se4", "space_group": "I-4", "property": "lattice thermal conductivity", "of": {"temperature_K": 300}, "method": {"name": "harmonic phonons by finite displacements in r²SCAN", "program": "The DFT code for the forces and phonopy 4.13 for the interpolation, with our own scripts for the force constants and sums"}, "notes": ["Its magnetic state has less symmetry than its space group, as has any distortion that comes with it, which can split modes, and where it makes two kinds of one named point, the softer is listed.", "Wavevectors q are in the reciprocal axes of the conventional cell.", "The remaining notes are on the crystal's structure and ground state.", "r²SCAN can choose the wrong magnetic order, or give one to a crystal that really has none."], "caution": "Some of these results are doubtful; see the notes after them.", "values": {"conductivity_W_per_m_K": null}, "structure": {"cell": {"a": 5.649, "c": 10.729}, "sites": [["Fe", "2a", 0, 0, 0], ["Ga", "2b", 0, 0, 0.5], ["Ga", "2c", 0, 0.5, 0.25], ["Se", "8g", 0.2454, 0.2602, 0.8691]], "relaxed_in": "r²SCAN", "starting_structure": "a calculated one from the Alexandria database"}, "ground_state": {"method": "r²SCAN", "program": "dft", "energy_above_hull_meV_per_atom": 11, "magnetic_order": "antiferromagnetic"}, "notes_on_the_results": {"notes": ["No conductivity was calculated, since the Boltzmann equation needs every phonon to be real.", "Harmonic force constants are symmetric, but those from this crystal's frozen waves depart from that by up to 1.8 eV/Å², where under 0.01 is usual. So the waves' forces are unsound, perhaps because the electrons didn't keep one state as the atoms moved, and they don't show whether the crystal would distort. None of the spectrum's numbers counts as a value.", "There are imaginary modes at 8 of the 8 wavevectors that were calculated. The lowest calculated mode is 254i cm⁻¹ at q = (1/2, 1/2, 0). It has 73% of its kinetic energy on Se and 24% on Fe. Fe moves furthest.", "In a magnet with a gap, an imaginary mode of over half the spectrum's highest frequency may mean that the electrons' calculated state is itself unstable, or nearly so, to another order of charges or orbitals. Its size may then be far off, and it needn't show that the real crystal distorts.", "The remaining notes are on the crystal's structure and ground state.", "Another structure of this formula, one from the Materials Project in space group P-42m, lies 7 meV per atom below the crystal.", "Without a U, the gap in r²SCAN of a compound with moments on an open d shell can be several times too narrow."], "on_the_method": {"known_error": "This calculation's forces are unsound, so the errors that the method had in our tests don't apply to it."}}, "run_times": {"this_property": ["r²SCAN single point, 190 runs (spin-polarised): from 29 s (14 atoms, 180 k-points) to 12 min (28 atoms, 90 k-points) on 16 vCPUs, summing to 11 h.", "PBEsol+U single point, 4 runs (14 atoms, spin-polarised): from 20 s (18 k-points, light settings) to 80 s (32 k-points) on 4 vCPUs (Intel Xeon), summing to 3.0 min.", "PBEsol+U single point (14 atoms, 126 k-points, spin-polarised): 56 s on 16 vCPUs (Intel Xeon).", "PBEsol+U search for the lowest filling of the orbitals, 2 runs (14 atoms, 12 k-points, spin-polarised, light settings): 3.1 to 5.8 min each on 4 vCPUs (Intel Xeon).", "PBEsol+U relaxation (14 atoms, 32 k-points, spin-polarised, 6 steps): 29 s on 16 vCPUs (AMD EPYC).", "PBEsol+U single point with band energies, 2 runs (14 atoms, 126 k-points, spin-polarised): 39 s (bands at 61 k-points) and 2.2 min (bands at 115 k-points) on 16 vCPUs (Intel Xeon).", "PBEsol+U DFPT permittivity and Born charges with their ground state (14 atoms, 60 k-points, 480-point k-mesh for the field's response in a reduced basis, spin-polarised): 4.8 min on 32 vCPUs (AMD EPYC).", "phonopy, phonon spectrum and thermal properties from given force constants (7 atoms): 4 s on 4 vCPUs (AMD EPYC).", "phonopy, phonon density of states from given force constants (7 atoms): 2 s on 4 vCPUs (AMD EPYC).", "Together these used 181 vCPU-hours."]}}